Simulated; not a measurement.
{"formula": "Sr2Cu3O4I2", "space_group": "I4/mmm", "property": "electric field gradients and quadrupole couplings", "method": {"name": "r²SCAN+U (U = 3 eV on Cu)", "program": "dft", "known_error": "In our tests on 74 crystals, none a known magnet or with a U, 83 quadrupole couplings lay typically 10% from the measured ones, but small ones can be far off, and in four salts with nearly degenerate d orbitals Fe's Mössbauer splittings were mostly 1.6 to 3 times too large."}, "notes": ["The gradients are for atoms at rest. Vzz is the tensor's principal value of largest size. A coupling is the size of eQVzz/h, for the isotope's tabulated quadrupole moment Q (Stone, IAEA, INDC(NDS)-0833, 2021). A site's number counts its element's sites in the structure's order.", "Spin–orbit coupling is left out, which can move the gradients at and beside I. In our tests it moved some heavy elements' by next to nothing, and Bi's in Bi₂Se₃ by over half.", "The gradients are those of the magnetic state, whose order, uneven filling of the orbitals or slight distortion can give a site a gradient or an asymmetry that the structure's symmetry forbids. Where it makes a site's atoms differ, the largest is given. An NQR line leaves out the hyperfine field of that order, which would split it.", "The remaining notes are on the crystal's structure and ground state.", "In our tests on ten oxides and oxychlorides of divalent Cu, the gap in r²SCAN with a U missed measured ones by 0.4 eV on average, and was from 1.0 too narrow to 0.4 too wide.", "r²SCAN+U can choose the wrong magnetic order, or give one to a crystal that really has none."], "caution": "The crystal's structure or ground state is in some doubt; see the notes after the results.", "values": {"sites": {"Sr": {"Vzz_1e21_V_per_m2": -0.6, "asymmetry": 0.02, "isotope": "87Sr", "quadrupole_coupling_size_MHz": 4.41, "highest_NQR_line_MHz": 0.734}, "Cu1": {"Vzz_1e21_V_per_m2": -7.81, "asymmetry": 0.0, "Vzz_axis": "along c", "isotope": "63Cu", "quadrupole_coupling_size_MHz": 41.5, "highest_NQR_line_MHz": 20.8}, "Cu2": {"Vzz_1e21_V_per_m2": -8.72, "asymmetry": 0.04, "Vzz_axis": "along c", "isotope": "63Cu", "quadrupole_coupling_size_MHz": 46.4, "highest_NQR_line_MHz": 23.2}, "O": {"Vzz_1e21_V_per_m2": 8.18, "asymmetry": 0.71, "isotope": "17O", "quadrupole_coupling_size_MHz": 5.06, "highest_NQR_line_MHz": 1.41}, "I": {"Vzz_1e21_V_per_m2": 12.1, "asymmetry": 0.0, "isotope": "127I", "quadrupole_coupling_size_MHz": 201, "highest_NQR_line_MHz": 60.4}}}, "structure": {"cell": {"a": 5.542, "c": 14.409}, "sites": [["Sr", "4e", 0, 0, 0.3812], ["Cu", "2a", 0, 0, 0], ["Cu", "4c", 0, 0.5, 0], ["O", "8h", 0.25, 0.25, 0], ["I", "4d", 0, 0.5, 0.25]], "relaxed_in": "r²SCAN+U (U = 3 eV on Cu)", "starting_structure": "a guess, made by putting other elements into a known structure and scaling its cell"}, "ground_state": {"method": "r²SCAN+U", "program": "dft", "energy_above_hull_meV_per_atom": 12, "magnetic_order": "ferrimagnetic", "kind_of_order_is_decided_in_this_method": false}, "notes_on_the_results": {"notes": ["By Löwdin's projections, Cu1's d orbitals hold 9.29 electrons, and dxy + dx²−y² − (dxz + dyz)/2 − dz² is −0.61, with z along the axis of Vzz; Cu2's d orbitals hold 9.32 electrons, and dxy + dx²−y² − (dxz + dyz)/2 − dz² is −0.57, with z along the axis of Vzz. These counts move charge from anions to cations, so they compare only between sites with like neighbours, and to about 0.03 electron. A positive imbalance makes Vzz more positive, but uneven p orbitals, which aren't counted, often outweigh it.", "The remaining notes are on the crystal's structure and ground state.", "The magnetic order is undecided, since most of the net moment is that of Cu spins, alone or in chains or layers, on which the other spins' couplings largely cancel, and no order was obtained that differs only in that these alternate.", "The electrons with a U may settle in several states, and this is the lowest that a search found in this cell."]}, "run_times": {"this_property": ["r²SCAN+U single point with electric field gradients (11 atoms, 200 k-points, spin-polarised): 61 s on 4 vCPUs (Intel Xeon).", "r²SCAN+U single point (11 atoms, 200 k-points, spin-polarised): 90 s on 4 vCPUs (Intel Xeon).", "Together these used 10 vCPU-minutes."]}}